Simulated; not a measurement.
{"formula": "C8H4CaO4", "space_group": "P2_1/c", "property": "effective masses", "method": {"name": "r²SCAN+rVV10 without spin–orbit coupling or phonons, as the bare bands' conductivity masses, averaged over each edge's carriers at 300 K", "program": "The DFT code and BoltzTraP2 26.3.1"}, "notes": ["The layers lie in the bc plane.", "A carrier's mass is the harmonic mean over directions.", "The distance to the next band is the least at one k-point, among the states within 0.1 eV of the edge.", "Coordinates of k are in the reciprocal axes of the conventional cell.", "The remaining notes are on the crystal's structure and ground state.", "The gap in r²SCAN+rVV10 is typically 20 to 30% too narrow, by our tests."], "caution": "Some of these results are doubtful; see the notes after them.", "values": {"electron_mass_mₑ": 8.2, "electron_masses_by_direction_mₑ": {"at 5° from the normal to the bc plane": 4.1, "along b": 12, "at 5° from c": 24}, "electron_mass_within_layers_mₑ": 16, "electron_density_of_states_mass_mₑ": 9.2, "effective_density_of_conduction_states_at_300_K_per_cm3": 7e+20, "conduction_bottom_at": "near k = (0, 0.25, 0)", "distance_to_the_next_conduction_band_eV": 0.0, "hole_mass_mₑ": 12, "hole_masses_by_direction_mₑ": {"along b": 9.5, "at 18° from [10−1]": 12, "at 2° from [101]": 19}, "hole_mass_within_layers_mₑ": 11, "hole_density_of_states_mass_mₑ": 12, "effective_density_of_valence_states_at_300_K_per_cm3": 1e+21, "valence_top_at": "near k = (0.52, 0.4, −0.05)", "distance_to_the_next_valence_band_eV": 0.0}, "structure": {"cell": {"a": 13.388, "b": 6.575, "c": 9.538, "beta": 109.14}, "sites": [["Ca", "4e", 0.0153, 0.0373, 0.3177], ["H", "4e", 0.2807, 0.7137, 0.9921], ["H", "4e", 0.3588, 0.106, 0.7229], ["H", "4e", 0.4624, 0.6457, 0.5583], ["H", "4e", 0.5011, 0.1969, 0.1743], ["C", "4e", 0.1133, 0.6308, 0.5368], ["C", "4e", 0.1579, 0.2067, 0.6675], ["C", "4e", 0.2199, 0.532, 0.5785], ["C", "4e", 0.2419, 0.1606, 0.1435], ["C", "4e", 0.2996, 0.6392, 0.5457], ["C", "4e", 0.343, 0.2424, 0.1757], ["C", "4e", 0.4007, 0.5592, 0.5815], ["C", "4e", 0.4225, 0.1321, 0.1468], ["O", "4e", 0.0647, 0.6384, 0.6296], ["O", "4e", 0.0801, 0.7094, 0.409], ["O", "4e", 0.116, 0.0745, 0.57], ["O", "4e", 0.1332, 0.2244, 0.7834]], "relaxed_in": "r²SCAN+rVV10", "starting_structure": "a measured one from the Crystallography Open Database"}, "ground_state": {"method": "r²SCAN+rVV10", "program": "dft", "energy_above_hull_meV_per_atom": 173, "magnetic_order": "none"}, "notes_on_the_results": {"notes": ["HSE06 puts the valence top at zone-boundary point k = (0.5, 0.5, −0.5), so the holes' masses may differ from these."], "on_the_method": {"known_error": "We have no test on bands as narrow as its electrons' and holes', whose masses depend strongly on the functional, and whose real carriers often hop as small polarons."}}, "run_times": {"this_property": ["r²SCAN+rVV10 single point with band energies, 6 runs (68 atoms, 12 k-points): from 11 s (bands at 2 k-points) to 99 s (bands at 320 k-points) on 16 vCPUs (AMD EPYC), summing to 5.8 min.", "BoltzTraP2, band interpolation and Boltzmann transport (68 atoms, 13 bands, 414 irreducible k-points): 6 s on 4 vCPUs (AMD EPYC).", "Together these used 94 vCPU-minutes."]}}